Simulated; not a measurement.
{"formula": "RaAlH5", "space_group": "Pna2_1", "property": "spin–orbit splittings at the band edges", "method": {"name": "r²SCAN with spin–orbit coupling", "program": "dft", "known_error": "In our tests on 11 semiconductors with no atom heavier than tellurium, r²SCAN's split-off energies were typically 5% under the measured ones (in Carrier and Wei, arXiv:cond-mat/0403409), while its gaps are usually too narrow, and its spin splittings have had only one test against measurement (Sakano et al., arXiv:1205.3005)."}, "notes": ["The bands, and so the gap, were made self-consistent with spin–orbit coupling, with no atom moved.", "Coordinates of k are in the reciprocal axes of the conventional cell.", "The remaining notes are on the crystal's structure and ground state.", "Rough estimates, from structures that learned potentials relaxed, put some other structures of this formula higher, and DFT didn't calculate them.", "Nearly all the compounds of Ra from which the hull is built are copies of like elements' compounds, so a missing competing phase is likelier than usual.", "The gap in r²SCAN is typically 20 to 30% too narrow, by our tests."], "values": {"r²SCAN_gap_without_the_coupling_eV": 3.31, "r²SCAN_gap_with_the_coupling_eV": 3.3, "valence_top_at": "near k = (0.01, 0, 0.4)", "conduction_bottom_at": "near k = (0.5, 0.24, 0.09)", "valence_spin_splitting_meV": 0, "conduction_spin_splitting_meV": 3}, "structure": {"cell": {"a": 9.403, "b": 7.2, "c": 5.186}, "sites": [["Ra", "4a", 0.1871, 0.1516, 0], ["Al", "4a", 0.0405, 0.6534, 0.0193], ["H", "4a", 0.0067, 0.5407, 0.3247], ["H", "4a", 0.0777, 0.7901, 0.7564], ["H", "4a", 0.0834, 0.8329, 0.2277], ["H", "4a", 0.1364, 0.3023, 0.5156], ["H", "4a", 0.2027, 0.5472, 0.0279]], "relaxed_in": "r²SCAN", "starting_structure": "a guess, made by putting other elements into another crystal's structure, with its cell estimated from like compounds, by learned potentials and a fit to DFT's volumes"}, "ground_state": {"method": "r²SCAN", "program": "dft", "energy_above_hull_meV_per_atom": 0, "magnetic_order": "none"}, "notes_on_the_results": {"notes": ["Without the coupling, neither edge is a threefold level that lies clear of the other bands, so no split-off energy is given.", "Spins at the valence edge: the band's two branches lie within 1 meV of each other. The edge lies 0.120 Å⁻¹ from the zone-boundary point k = (0, 0, 0.5), where time reversal makes them meet, and 50 meV higher than the band there. That is more than the splitting, so the edge has been moved by something else, and no linear coefficient describes it.", "Spins at the conduction edge: the band's two branches lie 2.8 meV apart. The edge is a valley away from the k-points at which time reversal makes them meet, so it has no linear coefficient. Of such points the band comes nearest to the edge at the zone-boundary point k = (0, 0.5, 0.5), 89 meV higher, near which its branches part by 2αk, with α of 0.06 eV Å along [0 0 1] and next to nothing across it."]}, "run_times": {"this_property": ["r²SCAN+SOC single point with band energies (28 atoms, 36 k-points, with a search for the band edges over many further k-points): 12 min on 16 vCPUs (Intel Xeon)."]}}